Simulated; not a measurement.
{"formula": "NiMn(SeO4)2", "space_group": "P-3m1", "property": "lattice thermal conductivity", "of": {"temperature_K": 300}, "method": {"name": "harmonic phonons by finite displacements in r²SCAN+U", "program": "Our DFT code for the forces and phonopy 4.13 for the interpolation, with our own scripts for the force constants and sums", "known_error": "In our tests of r²SCAN, 11 of 136 crystals with a measured structure had an imaginary mode, and in 7 crystals whose lowest mode was at 20i to 73i cm⁻¹, VASP's lay within 9 cm⁻¹ of it."}, "notes": ["Its magnetic state has less symmetry than its space group, as has any distortion that comes with it, which can split modes, and where it makes two kinds of one named point, the softer is listed.", "The remaining notes are on the crystal's structure and ground state.", "In our tests on oxides, the gap in r²SCAN with a U missed measured ones by 0.5 eV on average, and was about as often too wide as too narrow.", "r²SCAN+U can choose the wrong magnetic order, or give one to a crystal that really has none."], "caution": "Some of these results are doubtful; see the notes after them.", "values": {"conductivity_W_per_m_K": null}, "structure": {"cell": {"a": 5.355, "c": 6.209}, "sites": [["Ni", "1a", 0, 0, 0], ["Mn", "1b", 0, 0, 0.5], ["Se", "2d", "1/3", "2/3", 0.3024], ["O", "2d", "1/3", "2/3", 0.5616], ["O", "6i", 0.163, 0.837, 0.2223]], "relaxed_in": "r²SCAN+U (U = 2.4 eV on Ni and 1.7 eV on Mn)", "starting_structure": "a calculated one from the Alexandria database"}, "ground_state": {"method": "r²SCAN+U", "program": "our DFT code", "energy_above_hull_meV_per_atom": 136, "magnetic_order": "antiferromagnetic"}, "notes_on_the_results": {"notes": ["No conductivity was calculated, since the Boltzmann equation needs every phonon to be real.", "There are imaginary modes at 2 of the 6 wavevectors that were calculated. The lowest calculated mode is 18i cm⁻¹ at L. It has 56% of its kinetic energy on Mn and 36% on O, and moves the atoms mostly perpendicular to c. Mn moves furthest. So the crystal would probably distort at 0 K, unless zero-point motion prevents it. Heat can make such a structure stable, which harmonic phonons can't show."]}, "run_times": {"this_property": ["Our DFT code, r²SCAN+U single point, 101 runs (spin-polarised): from 19 s (24 atoms, 64 k-points) to 2.3 min (48 atoms, 32 k-points) on 16 vCPUs, summing to 92 min.", "Our DFT code, PBEsol+U single point (24 atoms, 36 k-points, spin-polarised): 20 s on 4 vCPUs (AMD EPYC).", "Our DFT code, PBEsol+U single point (24 atoms, 120 k-points, spin-polarised): 21 s on 16 vCPUs (AMD EPYC).", "Our DFT code, PBEsol+U relaxation (24 atoms, 36 k-points, spin-polarised, 6 steps): 13 s on 16 vCPUs (Intel Xeon).", "Our DFT code, PBEsol+U single point with band energies, 2 runs (24 atoms, 120 k-points, spin-polarised): 12 s (bands at 5 k-points) and 53 s (bands at 92 k-points) on 16 vCPUs (Intel Xeon).", "Our DFT code, PBEsol+U DFPT permittivity and Born charges with their ground state (24 atoms, 48 k-points, further k-points of its own for the field's response, spin-polarised): 1.9 min on 16 vCPUs (Intel Xeon).", "phonopy, phonon spectrum and thermal properties from given force constants (12 atoms): 15 s on 4 vCPUs (Intel Xeon).", "phonopy, phonon density of states from given force constants (12 atoms): 7 s on 4 vCPUs (Intel Xeon).", "Together these used 25 vCPU-hours."]}}